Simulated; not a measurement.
{"series": "on several surfaces: MeOH replaces a surface OH with OMe, releasing H₂O", "what_changes": "the surface", "about": "These values are gathered from the members' own records, and the series may have further members that aren't given here. A pair of members is compared in the methods that have both. The methods disagree on it if two put it in opposite orders, each by more than any stated margin, and it's otherwise too close to tell if one is within that margin. Signs are counted likewise. A percentage is null where the mean size is within the margin. Agreement between methods doesn't show that they're right.", "quantities": [{"quantity": "the barrier from the lowest earlier minimum on the surface to the saddle, in eV"}, {"quantity": "the largest rise on the whole way from the reactants to the products, any desorption included, in eV"}, {"quantity": "the saddle's energy from the gas, in eV"}, {"quantity": "the adsorption energy, in eV", "methods_and_checks": ["Plane-wave PAW DFT on slabs in the DFT code, with no zero-point terms. A learned potential proposed the structures, r²SCAN+rVV10 converged them, and any other method is a single point on those. This sort of step hasn't been checked against measurements. Where 17 of our saddles' energies from the gas were set against experiments, mostly for small molecules on silicon and metals, r²SCAN+rVV10 was off by 0.38 eV on average (70% of their mean size), and too low in 16. On the same structures the error was 0.30 eV (55%) in rev-vdW-DF2, 0.28 eV (51%) in RPBE. RPBE has no dispersion term, so can put a state that dispersion binds, as it does a large adsorbed molecule, far too high. The methods' agreement is therefore also counted without it."], "members": [{"member": "hydroxylated anatase TiO₂(001), with 4.7 terminal OH per nm²", "r²SCAN+rVV10": -0.82, "HSE06-D3(BJ)": -0.81, "rev-vdW-DF2": -0.79, "RPBE": -0.35, "ωB97M-V": -0.72}, {"member": "hydroxylated bixbyite In₂O₃(111), with 3.4 bridging OH per nm²", "note": "Its own record lists a doubt.", "r²SCAN+rVV10": -1.21, "HSE06-D3(BJ)": -1.15, "rev-vdW-DF2": -1.04, "RPBE": -0.43, "ωB97M-V": -1.14}, {"member": "hydroxylated hexagonal La₂O₃(0001), with 10.0 OH per nm²", "note": "Its own record lists a doubt. In its adsorbed state a bond of the surface's own has already changed.", "r²SCAN+rVV10": -1.08, "HSE06-D3(BJ)": -1.08, "rev-vdW-DF2": -0.95, "RPBE": -0.27, "ωB97M-V": -1.03}, {"member": "hydroxylated rutile SnO₂(110), with 4.7 terminal OH and 4.7 bridging OH per nm²", "r²SCAN+rVV10": -0.67, "HSE06-D3(BJ)": -0.68, "rev-vdW-DF2": -0.65, "RPBE": -0.19, "ωB97M-V": -0.61}, {"member": "hydroxylated wurtzite ZnO(0001), with 5.6 bridging OH per nm²", "note": "Its own record lists a doubt.", "r²SCAN+rVV10": -1.31, "HSE06-D3(BJ)": -1.32, "rev-vdW-DF2": -1.18, "RPBE": -0.65, "ωB97M-V": -1.2}, {"member": "hydroxylated β-Ga₂O₃(010), with 5.8 terminal OH and 5.8 bridging OH per nm²", "note": "Its own record lists a doubt.", "r²SCAN+rVV10": -1.04, "HSE06-D3(BJ)": -0.88, "rev-vdW-DF2": -0.82, "RPBE": -0.06, "ωB97M-V": -1.03}], "agreement": {"margin": 0.03, "all methods but RPBE": {"on_each_member's_sign": {"agree": 6, "disagree": 0}, "on_each_pair's_order": {"agree": 13, "disagree": 0, "too_close_to_tell": 2}}, "all methods": {"on_each_member's_sign": {"agree": 6, "disagree": 0}, "on_each_pair's_order": {"agree": 11, "disagree": 3, "too_close_to_tell": 1}}, "HSE06-D3(BJ) against r²SCAN+rVV10": {"on_each_member's_sign": {"agree": 6, "disagree": 0}, "on_each_pair's_order": {"agree": 15, "disagree": 0}, "mean_difference": 0.035, "mean_absolute_difference_as_percent_of_the_mean_size": 4.1, "mean_absolute_difference_in_changes_between_members_as_percent_of_their_mean_size": 24.3}, "rev-vdW-DF2 against r²SCAN+rVV10": {"on_each_member's_sign": {"agree": 6, "disagree": 0}, "on_each_pair's_order": {"agree": 14, "disagree": 0, "too_close_to_tell": 1}, "mean_difference": 0.117, "mean_absolute_difference_as_percent_of_the_mean_size": 11.4, "mean_absolute_difference_in_changes_between_members_as_percent_of_their_mean_size": 32.2}, "ωB97M-V against r²SCAN+rVV10": {"on_each_member's_sign": {"agree": 6, "disagree": 0}, "on_each_pair's_order": {"agree": 14, "disagree": 0, "too_close_to_tell": 1}, "mean_difference": 0.0667, "mean_absolute_difference_as_percent_of_the_mean_size": 6.5, "mean_absolute_difference_in_changes_between_members_as_percent_of_their_mean_size": 15.0}, "RPBE against r²SCAN+rVV10": {"on_each_member's_sign": {"agree": 6, "disagree": 0}, "on_each_pair's_order": {"agree": 12, "disagree": 3}, "mean_difference": 0.697, "mean_absolute_difference_as_percent_of_the_mean_size": 68.2, "mean_absolute_difference_in_changes_between_members_as_percent_of_their_mean_size": 83.0}}}, {"quantity": "the reaction energy, in eV", "methods_and_checks": ["Plane-wave PAW DFT on slabs in the DFT code, with no zero-point terms. A learned potential proposed the structures, r²SCAN+rVV10 converged them, and any other method is a single point on those. This sort of step hasn't been checked against measurements. Where 17 of our saddles' energies from the gas were set against experiments, mostly for small molecules on silicon and metals, r²SCAN+rVV10 was off by 0.38 eV on average (70% of their mean size), and too low in 16. On the same structures the error was 0.30 eV (55%) in rev-vdW-DF2, 0.28 eV (51%) in RPBE. RPBE has no dispersion term, so can put a state that dispersion binds, as it does a large adsorbed molecule, far too high. The methods' agreement is therefore also counted without it."], "members": [{"member": "hydroxylated anatase TiO₂(001), with 4.7 terminal OH per nm²", "r²SCAN+rVV10": -0.21, "HSE06-D3(BJ)": -0.2, "rev-vdW-DF2": -0.22, "RPBE": -0.04, "ωB97M-V": -0.19}, {"member": "hydroxylated bixbyite In₂O₃(111), with 3.4 bridging OH per nm²", "note": "Its own record lists a doubt.", "r²SCAN+rVV10": -0.05, "HSE06-D3(BJ)": -0.07, "rev-vdW-DF2": -0.02, "RPBE": 0.18, "ωB97M-V": -0.06}, {"member": "hydroxylated hexagonal La₂O₃(0001), with 10.0 OH per nm²", "note": "Its own record lists a doubt.", "r²SCAN+rVV10": -0.09, "HSE06-D3(BJ)": -0.13, "rev-vdW-DF2": -0.08, "RPBE": 0.14, "ωB97M-V": -0.1}, {"member": "hydroxylated rutile SnO₂(110), with 4.7 terminal OH and 4.7 bridging OH per nm²", "r²SCAN+rVV10": 0.02, "HSE06-D3(BJ)": 0.0, "rev-vdW-DF2": -0.01, "RPBE": 0.22, "ωB97M-V": 0.0}, {"member": "hydroxylated wurtzite ZnO(0001), with 5.6 bridging OH per nm²", "note": "Its own record lists a doubt.", "r²SCAN+rVV10": -0.08, "HSE06-D3(BJ)": -0.11, "rev-vdW-DF2": -0.09, "RPBE": 0.05, "ωB97M-V": -0.08}, {"member": "hydroxylated β-Ga₂O₃(010), with 5.8 terminal OH and 5.8 bridging OH per nm²", "note": "Its own record lists a doubt.", "r²SCAN+rVV10": 0.0, "HSE06-D3(BJ)": -0.01, "rev-vdW-DF2": 0.0, "RPBE": 0.22, "ωB97M-V": -0.03}], "agreement": {"margin": 0.03, "all methods but RPBE": {"on_each_member's_sign": {"agree": 3, "disagree": 0, "too_close_to_tell": 3}, "on_each_pair's_order": {"agree": 10, "disagree": 0, "too_close_to_tell": 5}}, "all methods": {"on_each_member's_sign": {"agree": 1, "disagree": 3, "too_close_to_tell": 2}, "on_each_pair's_order": {"agree": 10, "disagree": 0, "too_close_to_tell": 5}}, "HSE06-D3(BJ) against r²SCAN+rVV10": {"on_each_member's_sign": {"agree": 4, "disagree": 0, "too_close_to_tell": 2}, "on_each_pair's_order": {"agree": 12, "disagree": 0, "too_close_to_tell": 3}, "mean_difference": -0.0183, "mean_absolute_difference_as_percent_of_the_mean_size": 28.9, "mean_absolute_difference_in_changes_between_members_as_percent_of_their_mean_size": 21.4}, "rev-vdW-DF2 against r²SCAN+rVV10": {"on_each_member's_sign": {"agree": 3, "disagree": 0, "too_close_to_tell": 3}, "on_each_pair's_order": {"agree": 10, "disagree": 0, "too_close_to_tell": 5}, "mean_difference": -0.00167, "mean_absolute_difference_as_percent_of_the_mean_size": 20.0, "mean_absolute_difference_in_changes_between_members_as_percent_of_their_mean_size": 25.5}, "ωB97M-V against r²SCAN+rVV10": {"on_each_member's_sign": {"agree": 4, "disagree": 0, "too_close_to_tell": 2}, "on_each_pair's_order": {"agree": 11, "disagree": 0, "too_close_to_tell": 4}, "mean_difference": -0.00833, "mean_absolute_difference_as_percent_of_the_mean_size": 20.0, "mean_absolute_difference_in_changes_between_members_as_percent_of_their_mean_size": 21.4}, "RPBE against r²SCAN+rVV10": {"on_each_member's_sign": {"agree": 1, "disagree": 3, "too_close_to_tell": 2}, "on_each_pair's_order": {"agree": 12, "disagree": 0, "too_close_to_tell": 3}, "mean_difference": 0.197, "mean_absolute_difference_as_percent_of_the_mean_size": 262.2, "mean_absolute_difference_in_changes_between_members_as_percent_of_their_mean_size": 48.3}}}]}